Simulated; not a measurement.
{"molecule": "IrOCl2", "what": "The cross section and rate for the ionisation of dichlorooxoiridium by electrons, with its polarisability, in the gas", "formula": "Cl2IrO", "about": "Each species is calculated as one molecule in vacuum, in its lowest form found. Molecules are chosen to fill series, and some have never been made.", "series": ["The ions of MOCl2, in the gas", "The ions of Ir(O)X2, in the gas", "The ions of IrOₙCl2, in the gas", "The ions of IrOClₙ, in the gas"], "method": {"structure": "The lowest form found of the neutral, a doublet, from starts that the learned potential OrbMol-v2 proposed. It was relaxed in ωB97X-D3(BJ), in PySCF.", "cross_section": "The binary-encounter-Bethe (BEB) model of Kim and Rudd (Phys. Rev. A 50, 3954), a formula with no fitted constant, on the binding and kinetic energies of Hartree–Fock orbitals from PySCF 2.15.1. Those are in def2-TZVP. The level with the largest share (78%) of the orbital that ωB97X-D3(BJ)'s ion lacks is moved to ωB97M-V's vertical ionisation energy, as is any that lies above that, and the others keep Hartree–Fock's energies, which are often too deep. The rates depend strongly on those levels, so they're rougher than the peak. It's the total over all the ions that a collision gives, but leaves out excitation followed by autoionisation. Orbitals of like energies are listed together. Atoms beyond Ne have that basis uncontracted, and SBKJC core potentials, after Huo and Kim (Chem. Phys. Lett. 319, 576). Ionisation from those cores is left out.", "on_G₀W₀'s_levels": "The same sum, on ωB97X-D3(BJ)'s orbitals in that basis, with their binding energies from PySCF's G₀W₀ (density-fitted, by analytic continuation), and with no level moved. Each estimates a band of the photoelectron spectrum, without spin–orbit coupling, though beyond about 20 eV a real band often breaks up into satellites. Levels that DFT puts deeper than 40 eV only keep DFT's energies, and are marked so. A level's make-up is Löwdin's, in the free atoms' orbitals. Each spin has levels of its own, which only roughly stand for the ion's multiplets.", "dipole_and_polarisability": "ωB97M-V without its VV10 term, in PySCF, with all electrons in x2c-TZVPPall and diffuse functions. The polarisability is the electronic part alone, from the dipole in small static fields."}, "checks_against_measurements": ["On 1 measured peak cross section of a transition metal's compound, BEB on Hartree–Fock's levels is off by 0.30 Å² (2.0%), but that is too few to judge. BEB on G₀W₀'s levels is off by 9.7%.", "The rates, and the cross sections away from the peak, aren't checked.", "On 23 measured first photoelectron bands of transition metals' compounds (mostly closed shells), G₀W₀ is off by a mean of 0.25 eV (2.6%) and at most 0.7 eV, which passes the limit of 5% that was set beforehand. Their deeper levels aren't checked.", "On 16 measured polarisabilities (of hydrides, halides, three metallocenes and OsO4), ωB97M-V is off by a mean of 0.31 Å³ (3.6%), which passes the limit of 6% that was set beforehand, as do its trends. It had no case like this one, so this counts as unchecked."], "doubts": ["Some of these results are doubtful; see the notes after them."], "vertical_ionisation_energy_eV": {"ωB97M-V": 10.02, "PBE0-D3(BJ)": 9.85, "r²SCAN-D4": 9.54, "B2GP-PLYP-D3(BJ)": 9.49, "CCSD(T)": 9.65}, "Hartree–Fock_orbitals_[binding_eV,kinetic_eV,electrons]": [[11.5, 43.7, 1], [11.8, 43.1, 1], [12.2, 47.0, 2], [12.4, 52.7, 1, "moved to the ionisation energy"], [13.2, 26.6, 2], [13.4, 30.0, 1], [14.0, 26.5, 2], [14.1, 35.8, 1], [14.8, 38.1, 1], [14.8, 43.7, 2], [15.8, 42.5, 2], [16.5, 32.0, 1], [16.8, 36.0, 1], [17.5, 43.8, 1], [18.2, 64.1, 1], [18.3, 51.3, 1], [18.8, 65.3, 1], [20.2, 61.5, 1], [30.3, 16.2, 4], [35.3, 79.9, 1], [37.9, 84.6, 1], [69.6, 60.5, 2], [71.0, 60.2, 4], [118.1, 45.9, 2], [562.8, 794.7, 2]], "BEB_cross_section_Å²": {"12 eV": 0.124, "15 eV": 0.985, "20 eV": 3.45, "30 eV": 7.2, "50 eV": 10.5, "70 eV": 11.4, "100 eV": 11.3, "200 eV": 9.26, "500 eV": 5.58, "1000 eV": 3.42}, "its_peak": {"eV": 82, "Å²": 11.5}, "BEB_rate_coefficient_for_Maxwellian_electrons_m³_per_s": {"kT = 2 eV": {"value": 1.5e-16, "with_the_methods'_highest_and_lowest_ionisation_energies": [1.5e-16, 1.6e-16]}, "kT = 3 eV": {"value": 1.5e-15, "with_the_methods'_highest_and_lowest_ionisation_energies": [1.5e-15, 1.6e-15]}, "kT = 5 eV": {"value": 1.2e-14, "with_the_methods'_highest_and_lowest_ionisation_energies": [1.2e-14, 1.2e-14]}, "kT = 10 eV": {"value": 7e-14, "with_the_methods'_highest_and_lowest_ionisation_energies": [7e-14, 7.1e-14]}}, "on_G₀W₀'s_levels": {"G₀W₀_levels_[binding_eV,kinetic_eV,electrons,make-up]": [[9.9, 47.6, 1, "51% Cl 3p, 49% Ir 5d"], [9.9, 65.8, 1, "49% Ir 5d, 30% O 2p"], [10.2, 47.2, 1, "52% Cl 3p, 47% Ir 5d"], [10.3, 48.3, 1, "68% Ir 5d"], [10.6, 48.1, 1, "67% Ir 5d"], [12.4, 28.2, 2, "90% Cl 3p"], [12.7, 26.2, 1, "89% Cl 3p"], [13.0, 29.4, 3, "82% Cl 3p"], [13.4, 38.5, 2, "63% Cl 3p, 34% O 2p"], [13.6, 37.0, 2, "52% Ir 5d, 48% Cl 3p"], [14.4, 52.8, 1, "52% O 2p, 42% Ir 5d"], [15.2, 32.1, 2, "63% Cl 3p, 23% Ir 5d"], [16.0, 60.8, 2, "53% O 2p, 38% Ir 5d"], [16.2, 47.5, 2, "43% Ir 5d, 32% O 2p"], [16.5, 64.5, 1, "52% O 2p, 32% Ir 5d"], [25.7, 16.4, 4, "90% Cl 3s"], [30.1, 82.2, 1, "81% O 2s"], [31.0, 83.8, 1, "82% O 2s"], [61.6, 61.0, 2, "100% Ir 5p", "DFT's"], [63.2, 60.6, 3, "98% Ir 5p", "DFT's"], [64.5, 60.2, 1, "97% Ir 5p", "DFT's"], [106.1, 46.9, 2, "98% Ir 5s", "DFT's"], [525.9, 793.9, 2, "100% O 1s", "DFT's"]], "BEB_cross_section_Å²": {"10 eV": 0.0083, "12 eV": 0.43, "15 eV": 1.86, "20 eV": 5.02, "30 eV": 9.29, "50 eV": 12.8, "70 eV": 13.6, "100 eV": 13.3, "200 eV": 10.8, "500 eV": 6.4, "1000 eV": 3.9}, "its_peak": {"eV": 76, "Å²": 13.7}, "BEB_rate_coefficient_for_Maxwellian_electrons_m³_per_s": {"kT = 2 eV": 2.9e-16, "kT = 3 eV": 2.5e-15, "kT = 5 eV": 1.7e-14, "kT = 10 eV": 9.3e-14}, "agreement": "Its first level, at 9.90 eV, is 2% below ωB97M-V's vertical ionisation energy without its spin–orbit shift. Its peak is 19% above that on Hartree–Fock's levels, and its rate at kT = 3 eV is 68% above theirs."}, "in_ωB97M-V": {"dipole_moment_D": 0.25, "mean_polarisability_Å³": 10.4}, "atoms_in_ωB97X-D3(BJ)_Å": "Ir 0.000 0.000 0.000; O -1.577 -0.506 -0.064; Cl 1.160 -0.199 1.843; Cl 0.953 0.878 -1.761", "notes_on_the_results": {"doubts": ["ωB97M-V is 0.37 eV from CCSD(T) for the vertical ionisation energy, so the main value is unsure."]}, "run_times": ["ωB97X-D3(BJ) relaxations of a neutral species, with its vibrations, and its single points in four functionals and with spin–orbit coupling, and its ions at that structure, its Hartree–Fock orbitals and its dipole in small fields, in PySCF (4 atoms): 1,768 s on 4 vCPUs (AMD EPYC).", "ωB97X-D3(BJ) single points of a neutral and its cation, with the neutral's Hartree–Fock orbitals and G0W0 levels, in PySCF (4 atoms): 41 s on 4 vCPUs (AMD EPYC)."]}